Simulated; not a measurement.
{"series": "the dangling bonds of one stack, in a stack of SiO₂ on squeezed Si(001)", "what_changes": "its site", "about": "These values are gathered from the members' own records, and the series may have further members that aren't given here. A pair of members is compared in the methods that have both. The methods disagree on it if two put it in opposite orders, each by more than any stated margin, and it's otherwise too close to tell if one is within that margin. Signs are counted likewise. A percentage is null where the mean size is within the margin. Agreement between methods doesn't show that they're right.", "quantities": [{"quantity": "the level 0/−1, in eV over the valence edge of Si", "methods_and_checks": ["Plane-wave PAW DFT, with waves that fade out about a cutoff of 510 eV and end at 561, the one k-point (¼, ¼, ¼) and 0.01 eV of Gaussian smearing. The meta-GGA r²SCAN and the screened hybrid HSE06 each relaxed all the atoms, at a fixed lattice. Each cell is a periodic stack of 200 to 350 atoms or so, and a charge's images are corrected for in a model of layered dielectrics. Each charge has the lowest form that a search found near that site with the charge kept at the defect. Where a level lies outside the stack's gap, one of its charges is only metastable, and may lie several eV over a form that gives its carrier to the bands. A layer's band edges are calculated apart, in the same functional on a k-mesh, and lined up by the potential at its inner atoms. They are the bulk material's, and lack a thin layer's confinement, though a monolayer's are those of the lone sheet. A crystal's have r²SCAN's shift from spin–orbit coupling, which nothing else has, and a glass's lie in the tails of its bands. Against 10 measured levels of dangling bonds at Si and SiC under SiO₂, HSE06 was 0.58 eV off on average (28% of the gap). That failed our check, as it did no better between like cases than predicting no change. On Si its +1/0 levels were on average 0.31 eV too low (28%), and its 0/−1 levels 0.13 eV too high (12%). On SiC those of a C adatom over a second-layer C, which may not be the measured centre, were 2.01 eV too high (62%). Against 46 measured levels of main-group defects in bulk crystals, placed in the middle of such stacks' channels, HSE06 gave a value for 43, and was 0.13 eV off on average (7% of the gap). That missed our marks, but beat predicting no change between like cases. Against 24 measured levels of transition metals placed likewise, HSE06 was 0.18 eV off on average (13% of the gap). That passed our check. Against 9 measured levels in insulators, which are less surely assigned, HSE06 gave a value for 7, and was 0.54 eV off on average (8% of the insulator's calculated gap), mostly too low. That missed our marks, but beat predicting no change between like cases. Against 36 measured valence offsets at insulators, HSE06 was 0.73 eV off on average (36% of their size), mostly too low. That missed our marks, but beat predicting no change between like cases. HSE06's isotropic hyperfine couplings were a median of 22% from 9 measured ones. That missed our marks, but beat predicting no change between like cases. On SiO₂ on squeezed Si(001): The disorder of so small a cell leaves a built-in field of about 0.5 V/nm in the film, in HSE06, which shifts its levels with depth."], "members": [{"member": "a dangling bond on O, backed by one Si, 5.4 Å into the amorphous SiO₂ from interface 1, squeezed Si(001) under SiO₂ (at H115)", "note": "In r²SCAN charge −1 lies 1.63 eV lower, by its relaxation alone, once the defect has moved to a site nearby, which isn't counted here.", "HSE06": -0.23, "HISS": 0.06, "TASK": -0.71}, {"member": "a dangling bond on Si, backed by three O, 3.3 Å into the amorphous SiO₂ from interface 2, squeezed Si(001) under SiO₂ (at H113)", "note": "In charge −1 the atoms ended in different forms in HSE06 and r²SCAN, so part of their difference is one of structure.", "HSE06": 1.4, "HISS": 1.8, "TASK": 1.53, "r²SCAN": 1.44}, {"member": "a dangling bond on Si, backed by three Si (a centre of the Pb family), 0.9 Å into the Si from interface 1, squeezed Si(001) under SiO₂ (at H106)", "HSE06": 0.72, "HISS": 1.06, "TASK": 0.45, "r²SCAN": 0.46}, {"member": "a dangling bond on Si, backed by three Si (a model of the Pb1 centre), 1.0 Å into the Si from interface 1, squeezed Si(001) under SiO₂ (at H109)", "HSE06": 0.95, "HISS": 1.28, "TASK": 0.75, "r²SCAN": 0.7}, {"member": "a dangling bond on Si, backed by three Si, 0.9 Å into the Si from interface 2, squeezed Si(001) under SiO₂ (at H110)", "HSE06": 0.8, "HISS": 1.14, "TASK": 0.62, "r²SCAN": 0.54}, {"member": "a dangling bond on Si, backed by two Si and one O, 0.8 Å into the Si from interface 2, squeezed Si(001) under SiO₂ (at H111)", "HSE06": 1.16, "HISS": 1.58, "TASK": 1.08, "r²SCAN": 0.96}], "agreement": {"margin": 0.05, "HISS against HSE06": {"on_each_member's_sign": {"agree": 5, "disagree": 1}, "on_each_pair's_order": {"agree": 15, "disagree": 0}, "mean_difference": 0.353, "mean_absolute_difference_as_percent_of_the_mean_size": 40.3, "mean_absolute_difference_in_changes_between_members_as_percent_of_their_mean_size": 8.9}, "TASK against HSE06": {"on_each_member's_sign": {"agree": 6, "disagree": 0}, "on_each_pair's_order": {"agree": 15, "disagree": 0}, "mean_difference": -0.18, "mean_absolute_difference_as_percent_of_the_mean_size": 25.5, "mean_absolute_difference_in_changes_between_members_as_percent_of_their_mean_size": 37.8}, "r²SCAN against HSE06": {"on_each_member's_sign": {"agree": 5, "disagree": 0}, "on_each_pair's_order": {"agree": 10, "disagree": 0}, "mean_difference": -0.186, "mean_absolute_difference_as_percent_of_the_mean_size": 20.1, "mean_absolute_difference_in_changes_between_members_as_percent_of_their_mean_size": 38.4}}}, {"quantity": "the formation energy of charge 0, in eV, from the site with its H, with atoms exchanged with their elements", "methods_and_checks": ["Plane-wave PAW DFT, with waves that fade out about a cutoff of 510 eV and end at 561, the one k-point (¼, ¼, ¼) and 0.01 eV of Gaussian smearing. The meta-GGA r²SCAN and the screened hybrid HSE06 each relaxed all the atoms, at a fixed lattice. Each cell is a periodic stack of 200 to 350 atoms or so, and a charge's images are corrected for in a model of layered dielectrics. Each charge has the lowest form that a search found near that site with the charge kept at the defect. Where a level lies outside the stack's gap, one of its charges is only metastable, and may lie several eV over a form that gives its carrier to the bands. A layer's band edges are calculated apart, in the same functional on a k-mesh, and lined up by the potential at its inner atoms. They are the bulk material's, and lack a thin layer's confinement, though a monolayer's are those of the lone sheet. A crystal's have r²SCAN's shift from spin–orbit coupling, which nothing else has, and a glass's lie in the tails of its bands. Against 10 measured levels of dangling bonds at Si and SiC under SiO₂, HSE06 was 0.58 eV off on average (28% of the gap). That failed our check, as it did no better between like cases than predicting no change. On Si its +1/0 levels were on average 0.31 eV too low (28%), and its 0/−1 levels 0.13 eV too high (12%). On SiC those of a C adatom over a second-layer C, which may not be the measured centre, were 2.01 eV too high (62%). Against 46 measured levels of main-group defects in bulk crystals, placed in the middle of such stacks' channels, HSE06 gave a value for 43, and was 0.13 eV off on average (7% of the gap). That missed our marks, but beat predicting no change between like cases. Against 24 measured levels of transition metals placed likewise, HSE06 was 0.18 eV off on average (13% of the gap). That passed our check. Against 9 measured levels in insulators, which are less surely assigned, HSE06 gave a value for 7, and was 0.54 eV off on average (8% of the insulator's calculated gap), mostly too low. That missed our marks, but beat predicting no change between like cases. Against 36 measured valence offsets at insulators, HSE06 was 0.73 eV off on average (36% of their size), mostly too low. That missed our marks, but beat predicting no change between like cases. HSE06's isotropic hyperfine couplings were a median of 22% from 9 measured ones. That missed our marks, but beat predicting no change between like cases. On SiO₂ on squeezed Si(001): The disorder of so small a cell leaves a built-in field of about 0.5 V/nm in the film, in HSE06, which shifts its levels with depth."], "members": [{"member": "a dangling bond on O, backed by one Si, 5.4 Å into the amorphous SiO₂ from interface 1, squeezed Si(001) under SiO₂ (at H115)", "note": "In r²SCAN charge −1 lies 1.63 eV lower, by its relaxation alone, once the defect has moved to a site nearby, which isn't counted here.", "HSE06": 3.19, "HISS": 3.22}, {"member": "a dangling bond on Si, backed by three O, 3.3 Å into the amorphous SiO₂ from interface 2, squeezed Si(001) under SiO₂ (at H113)", "note": "In charge −1 the atoms ended in different forms in HSE06 and r²SCAN, so part of their difference is one of structure.", "HSE06": 1.97, "HISS": 2.06, "r²SCAN": 1.87}, {"member": "a dangling bond on Si, backed by three Si (a centre of the Pb family), 0.9 Å into the Si from interface 1, squeezed Si(001) under SiO₂ (at H106)", "HSE06": 1.15, "HISS": 1.22, "r²SCAN": 1.09}, {"member": "a dangling bond on Si, backed by three Si (a model of the Pb1 centre), 1.0 Å into the Si from interface 1, squeezed Si(001) under SiO₂ (at H109)", "HSE06": 1.0, "HISS": 1.07, "r²SCAN": 0.93}, {"member": "a dangling bond on Si, backed by three Si, 0.9 Å into the Si from interface 2, squeezed Si(001) under SiO₂ (at H110)", "HSE06": 1.1, "HISS": 1.17, "r²SCAN": 1.05}, {"member": "a dangling bond on Si, backed by two Si and one O, 0.8 Å into the Si from interface 2, squeezed Si(001) under SiO₂ (at H111)", "HSE06": 1.03, "HISS": 1.1, "r²SCAN": 1.0}], "agreement": {"margin": 0.05, "all methods": {"on_each_member's_sign": {"agree": 6, "disagree": 0}, "on_each_pair's_order": {"agree": 12, "disagree": 0, "too_close_to_tell": 3}}, "HISS against HSE06": {"on_each_member's_sign": {"agree": 6, "disagree": 0}, "on_each_pair's_order": {"agree": 13, "disagree": 0, "too_close_to_tell": 2}, "mean_difference": 0.0667, "mean_absolute_difference_as_percent_of_the_mean_size": 4.2, "mean_absolute_difference_in_changes_between_members_as_percent_of_their_mean_size": 2.2}, "r²SCAN against HSE06": {"on_each_member's_sign": {"agree": 5, "disagree": 0}, "on_each_pair's_order": {"agree": 7, "disagree": 0, "too_close_to_tell": 3}, "mean_difference": -0.062, "mean_absolute_difference_as_percent_of_the_mean_size": 5.0, "mean_absolute_difference_in_changes_between_members_as_percent_of_their_mean_size": 7.8}}}, {"quantity": "the formation energy of charge −1, in eV, from the site with its H, with atoms exchanged with their elements and the Fermi level at the valence edge of Si", "methods_and_checks": ["Plane-wave PAW DFT, with waves that fade out about a cutoff of 510 eV and end at 561, the one k-point (¼, ¼, ¼) and 0.01 eV of Gaussian smearing. The meta-GGA r²SCAN and the screened hybrid HSE06 each relaxed all the atoms, at a fixed lattice. Each cell is a periodic stack of 200 to 350 atoms or so, and a charge's images are corrected for in a model of layered dielectrics. Each charge has the lowest form that a search found near that site with the charge kept at the defect. Where a level lies outside the stack's gap, one of its charges is only metastable, and may lie several eV over a form that gives its carrier to the bands. A layer's band edges are calculated apart, in the same functional on a k-mesh, and lined up by the potential at its inner atoms. They are the bulk material's, and lack a thin layer's confinement, though a monolayer's are those of the lone sheet. A crystal's have r²SCAN's shift from spin–orbit coupling, which nothing else has, and a glass's lie in the tails of its bands. Against 10 measured levels of dangling bonds at Si and SiC under SiO₂, HSE06 was 0.58 eV off on average (28% of the gap). That failed our check, as it did no better between like cases than predicting no change. On Si its +1/0 levels were on average 0.31 eV too low (28%), and its 0/−1 levels 0.13 eV too high (12%). On SiC those of a C adatom over a second-layer C, which may not be the measured centre, were 2.01 eV too high (62%). Against 46 measured levels of main-group defects in bulk crystals, placed in the middle of such stacks' channels, HSE06 gave a value for 43, and was 0.13 eV off on average (7% of the gap). That missed our marks, but beat predicting no change between like cases. Against 24 measured levels of transition metals placed likewise, HSE06 was 0.18 eV off on average (13% of the gap). That passed our check. Against 9 measured levels in insulators, which are less surely assigned, HSE06 gave a value for 7, and was 0.54 eV off on average (8% of the insulator's calculated gap), mostly too low. That missed our marks, but beat predicting no change between like cases. Against 36 measured valence offsets at insulators, HSE06 was 0.73 eV off on average (36% of their size), mostly too low. That missed our marks, but beat predicting no change between like cases. HSE06's isotropic hyperfine couplings were a median of 22% from 9 measured ones. That missed our marks, but beat predicting no change between like cases. On SiO₂ on squeezed Si(001): The disorder of so small a cell leaves a built-in field of about 0.5 V/nm in the film, in HSE06, which shifts its levels with depth."], "members": [{"member": "a dangling bond on O, backed by one Si, 5.4 Å into the amorphous SiO₂ from interface 1, squeezed Si(001) under SiO₂ (at H115)", "note": "In r²SCAN charge −1 lies 1.63 eV lower, by its relaxation alone, once the defect has moved to a site nearby, which isn't counted here.", "HSE06": 2.96, "HISS": 3.28, "r²SCAN": 2.56}, {"member": "a dangling bond on Si, backed by three O, 3.3 Å into the amorphous SiO₂ from interface 2, squeezed Si(001) under SiO₂ (at H113)", "note": "In charge −1 the atoms ended in different forms in HSE06 and r²SCAN, so part of their difference is one of structure.", "HSE06": 3.36, "HISS": 3.86, "r²SCAN": 3.31}, {"member": "a dangling bond on Si, backed by three Si (a centre of the Pb family), 0.9 Å into the Si from interface 1, squeezed Si(001) under SiO₂ (at H106)", "HSE06": 1.87, "HISS": 2.28, "r²SCAN": 1.55}, {"member": "a dangling bond on Si, backed by three Si (a model of the Pb1 centre), 1.0 Å into the Si from interface 1, squeezed Si(001) under SiO₂ (at H109)", "HSE06": 1.95, "HISS": 2.35, "r²SCAN": 1.64}, {"member": "a dangling bond on Si, backed by three Si, 0.9 Å into the Si from interface 2, squeezed Si(001) under SiO₂ (at H110)", "HSE06": 1.9, "HISS": 2.31, "r²SCAN": 1.59}, {"member": "a dangling bond on Si, backed by two Si and one O, 0.8 Å into the Si from interface 2, squeezed Si(001) under SiO₂ (at H111)", "HSE06": 2.18, "HISS": 2.68, "r²SCAN": 1.96}], "agreement": {"margin": 0.05, "all methods": {"on_each_member's_sign": {"agree": 6, "disagree": 0}, "on_each_pair's_order": {"agree": 13, "disagree": 0, "too_close_to_tell": 2}}, "HISS against HSE06": {"on_each_member's_sign": {"agree": 6, "disagree": 0}, "on_each_pair's_order": {"agree": 13, "disagree": 0, "too_close_to_tell": 2}, "mean_difference": 0.423, "mean_absolute_difference_as_percent_of_the_mean_size": 17.9, "mean_absolute_difference_in_changes_between_members_as_percent_of_their_mean_size": 11.0}, "r²SCAN against HSE06": {"on_each_member's_sign": {"agree": 6, "disagree": 0}, "on_each_pair's_order": {"agree": 13, "disagree": 0, "too_close_to_tell": 2}, "mean_difference": -0.268, "mean_absolute_difference_as_percent_of_the_mean_size": 11.3, "mean_absolute_difference_in_changes_between_members_as_percent_of_their_mean_size": 18.9}}}, {"quantity": "the level +1/0, in eV over the valence edge of Si", "methods_and_checks": ["Plane-wave PAW DFT, with waves that fade out about a cutoff of 510 eV and end at 561, the one k-point (¼, ¼, ¼) and 0.01 eV of Gaussian smearing. The meta-GGA r²SCAN and the screened hybrid HSE06 each relaxed all the atoms, at a fixed lattice. Each cell is a periodic stack of 200 to 350 atoms or so, and a charge's images are corrected for in a model of layered dielectrics. Each charge has the lowest form that a search found near that site with the charge kept at the defect. Where a level lies outside the stack's gap, one of its charges is only metastable, and may lie several eV over a form that gives its carrier to the bands. A layer's band edges are calculated apart, in the same functional on a k-mesh, and lined up by the potential at its inner atoms. They are the bulk material's, and lack a thin layer's confinement, though a monolayer's are those of the lone sheet. A crystal's have r²SCAN's shift from spin–orbit coupling, which nothing else has, and a glass's lie in the tails of its bands. Against 10 measured levels of dangling bonds at Si and SiC under SiO₂, HSE06 was 0.58 eV off on average (28% of the gap). That failed our check, as it did no better between like cases than predicting no change. On Si its +1/0 levels were on average 0.31 eV too low (28%), and its 0/−1 levels 0.13 eV too high (12%). On SiC those of a C adatom over a second-layer C, which may not be the measured centre, were 2.01 eV too high (62%). Against 46 measured levels of main-group defects in bulk crystals, placed in the middle of such stacks' channels, HSE06 gave a value for 43, and was 0.13 eV off on average (7% of the gap). That missed our marks, but beat predicting no change between like cases. Against 24 measured levels of transition metals placed likewise, HSE06 was 0.18 eV off on average (13% of the gap). That passed our check. Against 9 measured levels in insulators, which are less surely assigned, HSE06 gave a value for 7, and was 0.54 eV off on average (8% of the insulator's calculated gap), mostly too low. That missed our marks, but beat predicting no change between like cases. Against 36 measured valence offsets at insulators, HSE06 was 0.73 eV off on average (36% of their size), mostly too low. That missed our marks, but beat predicting no change between like cases. HSE06's isotropic hyperfine couplings were a median of 22% from 9 measured ones. That missed our marks, but beat predicting no change between like cases. On SiO₂ on squeezed Si(001): The disorder of so small a cell leaves a built-in field of about 0.5 V/nm in the film, in HSE06, which shifts its levels with depth."], "members": [{"member": "a dangling bond on Si, backed by three O, 3.3 Å into the amorphous SiO₂ from interface 2, squeezed Si(001) under SiO₂ (at H113)", "note": "In charge −1 the atoms ended in different forms in HSE06 and r²SCAN, so part of their difference is one of structure.", "HSE06": -0.01, "HISS": 0.19, "TASK": -0.27, "r²SCAN": -0.38}, {"member": "a dangling bond on Si, backed by three Si (a centre of the Pb family), 0.9 Å into the Si from interface 1, squeezed Si(001) under SiO₂ (at H106)", "HSE06": -0.09, "HISS": -0.01, "TASK": -0.35}, {"member": "a dangling bond on Si, backed by three Si (a model of the Pb1 centre), 1.0 Å into the Si from interface 1, squeezed Si(001) under SiO₂ (at H109)", "HSE06": 0.03, "HISS": 0.11, "TASK": -0.28, "r²SCAN": -0.21}, {"member": "a dangling bond on Si, backed by three Si, 0.9 Å into the Si from interface 2, squeezed Si(001) under SiO₂ (at H110)", "HSE06": -0.22, "HISS": -0.13, "TASK": -0.54}, {"member": "a dangling bond on Si, backed by two Si and one O, 0.8 Å into the Si from interface 2, squeezed Si(001) under SiO₂ (at H111)", "HSE06": 0.47, "HISS": 0.6, "TASK": 0.24, "r²SCAN": 0.2}], "agreement": {"margin": 0.05, "HISS against HSE06": {"on_each_member's_sign": {"agree": 2, "disagree": 0, "too_close_to_tell": 3}, "on_each_pair's_order": {"agree": 9, "disagree": 0, "too_close_to_tell": 1}, "mean_difference": 0.116, "mean_absolute_difference_as_percent_of_the_mean_size": 70.7, "mean_absolute_difference_in_changes_between_members_as_percent_of_their_mean_size": 19.3}, "TASK against HSE06": {"on_each_member's_sign": {"agree": 3, "disagree": 0, "too_close_to_tell": 2}, "on_each_pair's_order": {"agree": 9, "disagree": 0, "too_close_to_tell": 1}, "mean_difference": -0.276, "mean_absolute_difference_as_percent_of_the_mean_size": 168.3, "mean_absolute_difference_in_changes_between_members_as_percent_of_their_mean_size": 15.3}, "r²SCAN against HSE06": {"on_each_member's_sign": {"agree": 1, "disagree": 0, "too_close_to_tell": 2}, "on_each_pair's_order": {"agree": 2, "disagree": 0, "too_close_to_tell": 1}, "mean_difference": -0.293, "mean_absolute_difference_as_percent_of_the_mean_size": 172.5, "mean_absolute_difference_in_changes_between_members_as_percent_of_their_mean_size": 27.1}}}, {"quantity": "the formation energy of charge +1, in eV, from the site with its H, with atoms exchanged with their elements and the Fermi level at the valence edge of Si", "methods_and_checks": ["Plane-wave PAW DFT, with waves that fade out about a cutoff of 510 eV and end at 561, the one k-point (¼, ¼, ¼) and 0.01 eV of Gaussian smearing. The meta-GGA r²SCAN and the screened hybrid HSE06 each relaxed all the atoms, at a fixed lattice. Each cell is a periodic stack of 200 to 350 atoms or so, and a charge's images are corrected for in a model of layered dielectrics. Each charge has the lowest form that a search found near that site with the charge kept at the defect. Where a level lies outside the stack's gap, one of its charges is only metastable, and may lie several eV over a form that gives its carrier to the bands. A layer's band edges are calculated apart, in the same functional on a k-mesh, and lined up by the potential at its inner atoms. They are the bulk material's, and lack a thin layer's confinement, though a monolayer's are those of the lone sheet. A crystal's have r²SCAN's shift from spin–orbit coupling, which nothing else has, and a glass's lie in the tails of its bands. Against 10 measured levels of dangling bonds at Si and SiC under SiO₂, HSE06 was 0.58 eV off on average (28% of the gap). That failed our check, as it did no better between like cases than predicting no change. On Si its +1/0 levels were on average 0.31 eV too low (28%), and its 0/−1 levels 0.13 eV too high (12%). On SiC those of a C adatom over a second-layer C, which may not be the measured centre, were 2.01 eV too high (62%). Against 46 measured levels of main-group defects in bulk crystals, placed in the middle of such stacks' channels, HSE06 gave a value for 43, and was 0.13 eV off on average (7% of the gap). That missed our marks, but beat predicting no change between like cases. Against 24 measured levels of transition metals placed likewise, HSE06 was 0.18 eV off on average (13% of the gap). That passed our check. Against 9 measured levels in insulators, which are less surely assigned, HSE06 gave a value for 7, and was 0.54 eV off on average (8% of the insulator's calculated gap), mostly too low. That missed our marks, but beat predicting no change between like cases. Against 36 measured valence offsets at insulators, HSE06 was 0.73 eV off on average (36% of their size), mostly too low. That missed our marks, but beat predicting no change between like cases. HSE06's isotropic hyperfine couplings were a median of 22% from 9 measured ones. That missed our marks, but beat predicting no change between like cases. On SiO₂ on squeezed Si(001): The disorder of so small a cell leaves a built-in field of about 0.5 V/nm in the film, in HSE06, which shifts its levels with depth."], "members": [{"member": "a dangling bond on Si, backed by three O, 3.3 Å into the amorphous SiO₂ from interface 2, squeezed Si(001) under SiO₂ (at H113)", "note": "In charge −1 the atoms ended in different forms in HSE06 and r²SCAN, so part of their difference is one of structure.", "HSE06": 1.98, "HISS": 1.87, "r²SCAN": 2.25}, {"member": "a dangling bond on Si, backed by three Si (a centre of the Pb family), 0.9 Å into the Si from interface 1, squeezed Si(001) under SiO₂ (at H106)", "HSE06": 1.24, "HISS": 1.24}, {"member": "a dangling bond on Si, backed by three Si (a model of the Pb1 centre), 1.0 Å into the Si from interface 1, squeezed Si(001) under SiO₂ (at H109)", "HSE06": 0.97, "HISS": 0.96, "r²SCAN": 1.14}, {"member": "a dangling bond on Si, backed by three Si, 0.9 Å into the Si from interface 2, squeezed Si(001) under SiO₂ (at H110)", "HSE06": 1.32, "HISS": 1.3}, {"member": "a dangling bond on Si, backed by two Si and one O, 0.8 Å into the Si from interface 2, squeezed Si(001) under SiO₂ (at H111)", "HSE06": 0.56, "HISS": 0.5, "r²SCAN": 0.8}], "agreement": {"margin": 0.05, "all methods": {"on_each_member's_sign": {"agree": 5, "disagree": 0}, "on_each_pair's_order": {"agree": 10, "disagree": 0}}, "HISS against HSE06": {"on_each_member's_sign": {"agree": 5, "disagree": 0}, "on_each_pair's_order": {"agree": 10, "disagree": 0}, "mean_difference": -0.04, "mean_absolute_difference_as_percent_of_the_mean_size": 3.3, "mean_absolute_difference_in_changes_between_members_as_percent_of_their_mean_size": 8.5}, "r²SCAN against HSE06": {"on_each_member's_sign": {"agree": 3, "disagree": 0}, "on_each_pair's_order": {"agree": 3, "disagree": 0}, "mean_difference": 0.227, "mean_absolute_difference_as_percent_of_the_mean_size": 19.4, "mean_absolute_difference_in_changes_between_members_as_percent_of_their_mean_size": 7.0}}}]}